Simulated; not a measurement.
{"formula": "Mn3Co", "space_group": "P4/mmm", "property": "orbital make-up of the electronic states", "method": {"name": "r²SCAN, with Löwdin's projections of the states", "program": "our DFT code", "known_error": "In our tests on 61 crystals, our DFT code and VASP agreed within 0.05 eV on a centre and 1 point on a share nine times in ten, but another choice of orbitals often changes a share by 10 to 60% of itself, and typically moves a centre by 0.1 eV, or by 0.3 for an early metal's d and 0.7 for a metal's p."}, "notes": ["Our DFT code projects the states on free atoms' orbitals, made orthogonal by Löwdin's method, and our own script averages over energy, so counts and shares are approximate.", "A shell's centre is the mean energy of the middle 80% of its filled states, over all its element's atoms, and its marks are the means around their 10% and 90% points. Its count includes its share of the bonds, so a formally empty shell has one too.", "Energies are from the Fermi level, and states are counted down to −12 eV. A shell may have gaps between its marks, so its centre is a mean and needn't be a level. Weight in a distant band can pull a mark far out, and the centre too.", "Densities of states are of both spins, and are converged to about 5%, except beside narrow peaks and in dips. Those at the Fermi level are averaged over about 0.1 eV, so beside a steep edge they take in its tail.", "The rest of the states lies in shells that aren't named, such as most elements' outer s, or in no orbital, as between the atoms. Most metals' empty p shells aren't projected on, so their neighbours' counts and shares take in part of that weight.", "The remaining notes are on the crystal's structure and ground state.", "r²SCAN puts the magnetic metals Cr, Fe and Co too low in energy beside many of their compounds, so one that has been made can seem unstable, most of all where that element is among its competing phases.", "r²SCAN can give a metal moments that are too large, or that the real one lacks, and can choose the wrong order.", "r²SCAN's large moments on Mn made several metals' volumes over 5% too large in our tests."], "caution": "The crystal's structure or ground state is in some doubt; see the notes after the results.", "structure": {"cell": {"a": 4.049, "c": 3.153}, "sites": [["Mn", "1a", 0, 0, 0], ["Mn", "2e", 0, 0.5, 0.5], ["Co", "1c", 0.5, 0.5, 0]], "relaxed_in": "r²SCAN", "starting_structure": "a calculated one from the Alexandria database"}, "values": {"filled_shells": {"Mn 3d": {"electrons_per_atom": 5.6, "centre_eV": -3.41, "lower_mark_eV": -4.9, "upper_mark_eV": -1.4}, "Co 3d": {"electrons_per_atom": 7.9, "centre_eV": -2.37, "lower_mark_eV": -4.4, "upper_mark_eV": -1.3}}, "states_at_the_fermi_level_per_eV_per_atom": 0.67, "mean_states_per_eV_per_atom_in_ranges_from_the_fermi_level": {"−1.5 to 0 eV": 0.67, "−0.3 to 0 eV": 0.46, "0 to 0.3 eV": 0.93, "0 to 1.5 eV": 1.2}, "shares_at_the_fermi_level_percent": {"Mn 3d": 68, "Co 3d": 8, "the rest": 23}, "states_at_the_fermi_level_per_eV_per_atom_of_its_element": {"Mn 3d": 0.61, "Co 3d": 0.22}}, "ground_state": {"method": "r²SCAN", "program": "our DFT code", "energy_above_hull_meV_per_atom": 73, "magnetic_order": "ferrimagnetic"}, "notes_on_the_results": {"notes": ["Within 1.5 eV of the Fermi level the density of states, per eV and atom and averaged over about 0.1 eV, is highest (1.84) at the lower end of that range. Within 1.5 eV of the Fermi level it is lowest (0.18) at −0.55 eV.", "The remaining notes are on the crystal's structure and ground state.", "The crystal's relaxation moved far from the starting structure.", "The crystal's relaxation began in space group Cmmm with 4 atoms in the primitive cell, and ended within 0.03 Å of the higher symmetry of space group P4/mmm.", "Another structure of this formula, one from the Materials Project in space group Cmcm, lies 9 meV per atom below the crystal."]}, "run_times": {"this_property": ["Our DFT code, r²SCAN single point with density of states (4 atoms, 891 k-points, 5,376-point k-mesh for the density of states, spin-polarised): 32 s on 4 vCPUs (AMD EPYC)."]}}